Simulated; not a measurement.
{"material": "amorphous Ta₀.₆La₀.₄O₂.₁ on AlGaAs₂", "family": "amorphous insulators on silicon, germanium and other cubic channels", "design": {"channel": "AlGaAs2", "host": "Ta", "guest": "La", "share": 0.4, "nitrogen": 0}, "what": "one periodic stack of amorphous Ta₀.₆La₀.₄O₂.₁ and AlGaAs₂(001), with two interfaces", "formula": "Al24Ga24La16Ta24As40O96", "method": "A stack is periodic, with two abrupt interfaces on AlGaAs₂(001), and has no native oxide, interlayer, hydrogen or fixed charge. Both of the channel's faces end in Al and Ga. The insulator has just enough extra anions to take the electrons of the faces' cut bonds. The channel is an unstrained, ordered cell of eight atoms, and not a random alloy. The insulator was melted and quenched between the faces by the learned potential PET-MAD, with every mass set to 25 u, under restraints that keep the channel whole, its back bonds free of anions, the anions apart and the film unpolarised. Then r²SCAN relaxed it for up to about eight steps at one k-point, with the channel's inner planes held, and lined up the two sides by the potentials at their atoms. The insulator's edges are medians over 6 cells of the glass alone, which PET-MAD quenched and r²SCAN relaxed. They are from PBE0 with 1/ε∞ of exact exchange, in one snapshot of PET-MAD's zero-point and 300 K vibrations. The channel's edges are HSE06's at r²SCAN's lattice, with the valence edge raised as spin–orbit coupling raises r²SCAN's. The code is our DFT code, but for the channel's lattice and spin–orbit shift and the glass's ε∞, which are VASP's.", "check_against_measurements": {"summary": "This method failed its check, against internal photoemission from one group on 12 channels and photoemission from seven groups on silicon. Between channels, a change in the insulator's conduction edge over the channel's valence edge was 0.68 eV off (root mean square), where 0.5 was allowed and predicting no change gives 0.70. A change of insulator was 0.69 eV off for electrons, against 0.64, and 0.87 for holes, against 0.92. Without silica, both were about twice as far off as predicting no change. Against internal photoemission, the conduction edges of insulators other than silica lay 0.5 eV too low on silicon, on average, and 0.5 eV too high on germanium. Barriers for holes were 0.7 eV too high on average, and Al₂O₃'s and HfO₂'s on silicon 0.9 to 2.3 eV too high. Nine of the alloy channels weren't compared, SiGe among them. The channel's gap, which the barrier for electrons subtracts, is unchecked, as are the density, the permittivity and the bonds.", "properties": {}}, "caveats": ["The potential feels no long-range field, and it sets where the ions near the interface end up, and so the interface's dipole. Melting eight pairs again in r²SCAN moved their mean barriers by up to 0.7 eV, and the standard errors leave that out.", "A stack has a gap if r²SCAN gives it over 0.3 eV at its one k-point. The others are averaged in, and the mean is unsound if they are the majority.", "By our own rule, a cell is partly crystallised if its cations' strongest Bragg peak is over half a perfect crystal's. Glassy ones have 0.15 to 0.4 of it, and some lie between.", "The hybrid's gaps of these glasses can miss those of real films by about 2 eV either way. Silica's is 9.9 eV against a measured 8.9 (Afanas'ev and Stesmans, 2000)."], "this_stack": {"electron_barrier_ev": 0.905, "hole_barrier_ev": 3.224, "r2scan_gap_at_one_k_point_ev": 1.901}, "mean_of_all_stacks": {"electron_barrier_ev": 1.019, "hole_barrier_ev": 3.111, "percent_with_a_gap": 100.0}, "partly_crystallised": false, "strongest_bragg_peak_of_the_cations": 0.192, "mean_atom_of_the_channel_faces": {"bonds_to_insulator_anions": 2.062, "bonds_to_insulator_cations": 0.062, "bonds_along_the_face": 0.0, "share_with_under_four_bonds": 0.0}, "largest_force_left_ev_angstrom": 0.109, "quench_ps": 13.8, "structure_from_learned_potential": {"lattice_angstrom": [[11.347, 0.0, 0.0], [0.0, 11.347, 0.0], [0.0, 0.0, 32.211]], "sites_fractional": [["Al", 0.0206, 0.0235, 0.4411], ["Ga", 0.2272, 0.2316, 0.4353], ["Al", 0.0161, 0.5332, 0.4336], ["Ga", 0.2335, 0.7374, 0.4269], ["Al", 0.5234, 0.0206, 0.4461], ["Ga", 0.7272, 0.2216, 0.4485], ["Al", 0.5304, 0.5114, 0.4491], ["Ga", 0.7275, 0.7301, 0.4373], ["As", 0.1214, 0.379, 0.3942], ["As", 0.3797, 0.1229, 0.399], ["As", 0.1203, 0.8853, 0.3931], ["As", 0.3884, 0.6175, 0.3985], ["As", 0.6269, 0.3703, 0.4014], ["As", 0.8696, 0.1237, 0.3992], ["As", 0.6203, 0.879, 0.3982], ["As", 0.8715, 0.6327, 0.392], ["Al", 0.9942, 0.2485, 0.353], ["Ga", 0.2552, 0.004, 0.3516], ["Al", 0.999, 0.7542, 0.3502], ["Ga", 0.2547, 0.5002, 0.3523], ["Al", 0.5014, 0.2528, 0.3543], ["Ga", 0.7508, 0.9988, 0.3534], ["Al", 0.5005, 0.751, 0.3528], ["Ga", 0.7477, 0.494, 0.3534], ["As", 0.1246, 0.125, 0.3082], ["As", 0.3754, 0.375, 0.3082], ["As", 0.1246, 0.625, 0.3082], ["As", 0.3754, 0.875, 0.3082], ["As", 0.6246, 0.125, 0.3082], ["As", 0.8754, 0.375, 0.3082], ["As", 0.6246, 0.625, 0.3082], ["As", 0.8754, 0.875, 0.3082], ["Al", 0.0, 0.0, 0.2642], ["Ga", 0.25, 0.25, 0.2642], ["Al", 0.0, 0.5, 0.2642], ["Ga", 0.25, 0.75, 0.2642], ["Al", 0.5, 0.0, 0.2642], ["Ga", 0.75, 0.25, 0.2642], ["Al", 0.5, 0.5, 0.2642], ["Ga", 0.75, 0.75, 0.2642], ["As", 0.1246, 0.375, 0.2202], ["As", 0.3754, 0.125, 0.2202], ["As", 0.1246, 0.875, 0.2202], ["As", 0.3754, 0.625, 0.2202], ["As", 0.6246, 0.375, 0.2202], ["As", 0.8754, 0.125, 0.2202], ["As", 0.6246, 0.875, 0.2202], ["As", 0.8754, 0.625, 0.2202], ["Al", 0.0, 0.25, 0.1761], ["Ga", 0.25, 0.0, 0.1761], ["Al", 0.0, 0.75, 0.1761], ["Ga", 0.25, 0.5, 0.1761], ["Al", 0.5, 0.25, 0.1761], ["Ga", 0.75, 0.0, 0.1761], ["Al", 0.5, 0.75, 0.1761], ["Ga", 0.75, 0.5, 0.1761], ["As", 0.1246, 0.125, 0.1321], ["As", 0.3754, 0.375, 0.1321], ["As", 0.1246, 0.625, 0.1321], ["As", 0.3754, 0.875, 0.1321], ["As", 0.6246, 0.125, 0.1321], ["As", 0.8754, 0.375, 0.1321], ["As", 0.6246, 0.625, 0.1321], ["As", 0.8754, 0.875, 0.1321], ["Al", 0.0023, 0.9966, 0.0864], ["Ga", 0.2526, 0.251, 0.0865], ["Al", 0.0015, 0.4965, 0.0879], ["Ga", 0.2481, 0.7577, 0.0864], ["Al", 0.4972, 0.9989, 0.0871], ["Ga", 0.7514, 0.2524, 0.0876], ["Al", 0.5007, 0.4953, 0.0887], ["Ga", 0.7514, 0.7509, 0.0867], ["As", 0.1183, 0.3673, 0.0433], ["As", 0.3885, 0.1337, 0.0407], ["As", 0.122, 0.8738, 0.0354], ["As", 0.3791, 0.6254, 0.0477], ["As", 0.6199, 0.3709, 0.0416], ["As", 0.8843, 0.1319, 0.0452], ["As", 0.6137, 0.8664, 0.0422], ["As", 0.8843, 0.6258, 0.0427], ["Al", 0.0192, 0.2288, 0.9908], ["Ga", 0.2449, 0.0277, 0.9994], ["Al", 0.026, 0.7078, 0.9903], ["Ga", 0.2375, 0.5133, 0.0075], ["Al", 0.5407, 0.2255, 0.99], ["Ga", 0.7326, 0.0191, 0.0102], ["Al", 0.5234, 0.6991, 0.9977], ["Ga", 0.7418, 0.5084, 0.0033], ["O", 0.2487, 0.7883, 0.484], ["O", 0.0685, 0.4859, 0.8159], ["Ta", 0.8902, 0.3389, 0.9191], ["Ta", 0.3339, 0.0992, 0.6959], ["O", 0.2898, 0.2564, 0.8971], ["O", 0.3476, 0.9215, 0.5638], ["O", 0.7621, 0.9619, 0.5411], ["O", 0.5522, 0.8008, 0.5462], ["Ta", 0.3873, 0.8277, 0.52], ["O", 0.3322, 0.9755, 0.9512], ["O", 0.3646, 0.9821, 0.6581], ["O", 0.9508, 0.7192, 0.9427], ["O", 0.9426, 0.6254, 0.7332], ["O", 0.0835, 0.7085, 0.6509], ["O", 0.2705, 0.434, 0.6446], ["O", 0.2015, 0.1086, 0.8096], ["O", 0.051, 0.3391, 0.9464], ["O", 0.2191, 0.7379, 0.5603], ["O", 0.7948, 0.9484, 0.9621], ["O", 0.4022, 0.6791, 0.62], ["La", 0.6778, 0.4971, 0.8545], ["O", 0.2975, 0.3552, 0.7876], ["Ta", 0.0199, 0.0807, 0.6049], ["O", 0.5298, 0.2877, 0.7493], ["La", 0.4756, 0.0997, 0.8938], ["O", 0.9841, 0.0403, 0.6626], ["O", 0.7329, 0.1942, 0.7747], ["O", 0.1259, 0.6299, 0.4529], ["O", 0.661, 0.9953, 0.786], ["O", 0.6452, 0.6055, 0.4632], ["O", 0.8086, 0.414, 0.9614], ["O", 0.8946, 0.9879, 0.889], ["Ta", 0.4376, 0.4194, 0.7696], ["Ta", 0.2755, 0.7728, 0.7498], ["O", 0.037, 0.2555, 0.6422], ["O", 0.9182, 0.1718, 0.9499], ["O", 0.8059, 0.7718, 0.4861], ["O", 0.3842, 0.2232, 0.6623], ["O", 0.7375, 0.6476, 0.6851], ["O", 0.5516, 0.2238, 0.8351], ["O", 0.1934, 0.506, 0.5265], ["O", 0.9874, 0.9409, 0.5736], ["O", 0.9045, 0.9496, 0.8047], ["O", 0.4121, 0.6581, 0.5231], ["Ta", 0.3099, 0.0075, 0.7904], ["La", 0.2387, 0.8198, 0.6265], ["O", 0.9426, 0.4757, 0.4755], ["O", 0.8474, 0.2076, 0.6902], ["La", 0.09, 0.5856, 0.9006], ["O", 0.894, 0.4708, 0.8848], ["O", 0.681, 0.6987, 0.8676], ["La", 0.7016, 0.1844, 0.5609], ["O", 0.3992, 0.5195, 0.727], ["O", 0.2387, 0.8666, 0.8074], ["Ta", 0.791, 0.0732, 0.9196], ["Ta", 0.5097, 0.6417, 0.5742], ["O", 0.4354, 0.7338, 0.9548], ["La", 0.5834, 0.8177, 0.8192], ["O", 0.9713, 0.1443, 0.7571], ["O", 0.3218, 0.2905, 0.5679], ["Ta", 0.8929, 0.8665, 0.5265], ["O", 0.4358, 0.8706, 0.8794], ["La", 0.0055, 0.3, 0.5022], ["O", 0.6599, 0.7066, 0.7628], ["O", 0.8117, 0.7574, 0.5704], ["O", 0.2491, 0.305, 0.4871], ["O", 0.1625, 0.0483, 0.894], ["Ta", 0.1417, 0.1985, 0.9123], ["Ta", 0.6723, 0.869, 0.5862], ["O", 0.6117, 0.7341, 0.6164], ["Ta", 0.0159, 0.2066, 0.7008], ["O", 0.1784, 0.1418, 0.7048], ["O", 0.6542, 0.0102, 0.893], ["La", 0.1413, 0.5388, 0.6875], ["O", 0.4184, 0.4852, 0.5736], ["O", 0.9985, 0.7096, 0.5261], ["Ta", 0.9361, 0.3657, 0.609], ["La", 0.803, 0.5749, 0.5201], ["O", 0.8373, 0.571, 0.7995], ["La", 0.0593, 0.9145, 0.8538], ["O", 0.2648, 0.4915, 0.892], ["O", 0.5207, 0.4667, 0.8988], ["O", 0.7731, 0.2385, 0.8945], ["O", 0.034, 0.2553, 0.8721], ["O", 0.5867, 0.011, 0.5891], ["O", 0.421, 0.0956, 0.7477], ["Ta", 0.3287, 0.4041, 0.5245], ["O", 0.613, 0.1224, 0.4699], ["O", 0.97, 0.9539, 0.4856], ["Ta", 0.7682, 0.6011, 0.7414], ["O", 0.4247, 0.7608, 0.7695], ["O", 0.6989, 0.4567, 0.7341], ["La", 0.3942, 0.1005, 0.5941], ["O", 0.1471, 0.1455, 0.9732], ["O", 0.9898, 0.2162, 0.5684], ["O", 0.6453, 0.1078, 0.6747], ["O", 0.765, 0.8933, 0.6381], ["O", 0.8288, 0.1043, 0.61], ["O", 0.2659, 0.9416, 0.7346], ["Ta", 0.4108, 0.3804, 0.6214], ["La", 0.1042, 0.2919, 0.7999], ["Ta", 0.1516, 0.6666, 0.5156], ["O", 0.0586, 0.3502, 0.7239], ["O", 0.1026, 0.1441, 0.4567], ["O", 0.5326, 0.262, 0.6009], ["O", 0.7776, 0.3371, 0.6139], ["O", 0.2984, 0.7269, 0.6949], ["O", 0.18, 0.0564, 0.6076], ["La", 0.5105, 0.655, 0.6836], ["O", 0.1546, 0.6618, 0.7623], ["La", 0.6626, 0.3152, 0.6822], ["O", 0.6508, 0.1252, 0.9747], ["Ta", 0.3407, 0.8315, 0.9226], ["O", 0.0152, 0.7146, 0.8384], ["La", 0.7602, 0.7651, 0.93], ["Ta", 0.8285, 0.0459, 0.7689], ["Ta", 0.3826, 0.4041, 0.9188], ["O", 0.9632, 0.4931, 0.6446], ["O", 0.4488, 0.9293, 0.4808], ["O", 0.474, 0.2572, 0.9424], ["O", 0.8231, 0.9668, 0.7187], ["Ta", 0.5729, 0.1506, 0.786], ["O", 0.5219, 0.5029, 0.8084], ["O", 0.524, 0.4606, 0.6532], ["O", 0.3502, 0.4497, 0.9721], ["Ta", 0.0005, 0.6149, 0.7931], ["O", 0.4559, 0.4342, 0.4886], ["O", 0.4533, 0.0237, 0.8196], ["O", 0.6417, 0.5523, 0.5624], ["La", 0.885, 0.7034, 0.6408], ["O", 0.9437, 0.4446, 0.5586], ["O", 0.1382, 0.6091, 0.9757], ["O", 0.1975, 0.7776, 0.9018], ["O", 0.7992, 0.261, 0.4989], ["Ta", 0.7918, 0.0459, 0.6645], ["O", 0.6525, 0.6324, 0.9778]]}, "structure_after_r2scan": {"lattice_angstrom": [[11.347, 0.0, 0.0], [0.0, 11.347, 0.0], [0.0, 0.0, 32.211]], "sites_fractional": [["Al", 0.0188, 0.0243, 0.4415], ["Ga", 0.2248, 0.2323, 0.4361], ["Al", 0.0144, 0.5322, 0.4334], ["Ga", 0.2319, 0.7391, 0.4269], ["Al", 0.5206, 0.0207, 0.4467], ["Ga", 0.7241, 0.2218, 0.4489], ["Al", 0.5275, 0.5148, 0.4491], ["Ga", 0.7264, 0.7329, 0.4379], ["As", 0.1212, 0.379, 0.3943], ["As", 0.3775, 0.1242, 0.3997], ["As", 0.1191, 0.8863, 0.3932], ["As", 0.3862, 0.6196, 0.3989], ["As", 0.6253, 0.3716, 0.402], ["As", 0.8675, 0.1244, 0.3996], ["As", 0.6196, 0.8804, 0.3986], ["As", 0.8695, 0.6339, 0.3924], ["Al", 0.9935, 0.2481, 0.3531], ["Ga", 0.2551, 0.0042, 0.3517], ["Al", 0.9986, 0.7539, 0.3503], ["Ga", 0.2545, 0.5005, 0.3523], ["Al", 0.5008, 0.2527, 0.3546], ["Ga", 0.7504, 0.9987, 0.3533], ["Al", 0.5005, 0.7516, 0.353], ["Ga", 0.7472, 0.494, 0.3535], ["As", 0.1246, 0.125, 0.3082], ["As", 0.3754, 0.375, 0.3082], ["As", 0.1246, 0.625, 0.3082], ["As", 0.3754, 0.875, 0.3082], ["As", 0.6246, 0.125, 0.3082], ["As", 0.8754, 0.375, 0.3082], ["As", 0.6246, 0.625, 0.3082], ["As", 0.8754, 0.875, 0.3082], ["Al", 0.0, 0.0, 0.2642], ["Ga", 0.25, 0.25, 0.2642], ["Al", 0.0, 0.5, 0.2642], ["Ga", 0.25, 0.75, 0.2642], ["Al", 0.5, 0.0, 0.2642], ["Ga", 0.75, 0.25, 0.2642], ["Al", 0.5, 0.5, 0.2642], ["Ga", 0.75, 0.75, 0.2642], ["As", 0.1246, 0.375, 0.2202], ["As", 0.3754, 0.125, 0.2202], ["As", 0.1246, 0.875, 0.2202], ["As", 0.3754, 0.625, 0.2202], ["As", 0.6246, 0.375, 0.2202], ["As", 0.8754, 0.125, 0.2202], ["As", 0.6246, 0.875, 0.2202], ["As", 0.8754, 0.625, 0.2202], ["Al", 0.0, 0.25, 0.1761], ["Ga", 0.25, 0.0, 0.1761], ["Al", 0.0, 0.75, 0.1761], ["Ga", 0.25, 0.5, 0.1761], ["Al", 0.5, 0.25, 0.1761], ["Ga", 0.75, 0.0, 0.1761], ["Al", 0.5, 0.75, 0.1761], ["Ga", 0.75, 0.5, 0.1761], ["As", 0.1246, 0.125, 0.1321], ["As", 0.3754, 0.375, 0.1321], ["As", 0.1246, 0.625, 0.1321], ["As", 0.3754, 0.875, 0.1321], ["As", 0.6246, 0.125, 0.1321], ["As", 0.8754, 0.375, 0.1321], ["As", 0.6246, 0.625, 0.1321], ["As", 0.8754, 0.875, 0.1321], ["Al", 0.0033, 0.995, 0.0866], ["Ga", 0.2526, 0.2506, 0.087], ["Al", 0.0017, 0.4962, 0.0879], ["Ga", 0.2487, 0.7564, 0.0868], ["Al", 0.4968, 0.9984, 0.0874], ["Ga", 0.7517, 0.252, 0.0881], ["Al", 0.501, 0.4946, 0.0889], ["Ga", 0.7516, 0.7501, 0.0871], ["As", 0.1171, 0.3642, 0.0437], ["As", 0.3884, 0.1336, 0.0412], ["As", 0.1226, 0.8706, 0.0355], ["As", 0.3782, 0.6239, 0.0482], ["As", 0.6196, 0.3689, 0.042], ["As", 0.8835, 0.13, 0.0461], ["As", 0.6111, 0.8625, 0.0433], ["As", 0.8843, 0.6262, 0.043], ["Al", 0.0167, 0.2243, 0.9917], ["Ga", 0.2452, 0.0252, 0.0004], ["Al", 0.028, 0.7042, 0.9907], ["Ga", 0.2382, 0.5092, 0.0083], ["Al", 0.5417, 0.2218, 0.9909], ["Ga", 0.7317, 0.0149, 0.0124], ["Al", 0.5229, 0.6963, 0.9982], ["Ga", 0.7426, 0.5067, 0.0044], ["O", 0.2453, 0.7893, 0.4836], ["O", 0.0712, 0.4819, 0.8192], ["Ta", 0.8882, 0.3337, 0.9205], ["Ta", 0.3226, 0.0999, 0.6971], ["O", 0.2887, 0.2497, 0.8987], ["O", 0.3427, 0.9267, 0.564], ["O", 0.7587, 0.9643, 0.5424], ["O", 0.5463, 0.8048, 0.5486], ["Ta", 0.3818, 0.8293, 0.5207], ["O", 0.3314, 0.9708, 0.9526], ["O", 0.3536, 0.9824, 0.6591], ["O", 0.9538, 0.7151, 0.9429], ["O", 0.9374, 0.6215, 0.7343], ["O", 0.0726, 0.7111, 0.6499], ["O", 0.2616, 0.4371, 0.6456], ["O", 0.1879, 0.0965, 0.8125], ["O", 0.0494, 0.3331, 0.9478], ["O", 0.2206, 0.7411, 0.5584], ["O", 0.7926, 0.9441, 0.9645], ["O", 0.3985, 0.6842, 0.6203], ["La", 0.6765, 0.4984, 0.8553], ["O", 0.2965, 0.3461, 0.7879], ["Ta", 0.0131, 0.086, 0.6069], ["O", 0.5292, 0.2819, 0.7496], ["La", 0.469, 0.0933, 0.8947], ["O", 0.9778, 0.0444, 0.6646], ["O", 0.7291, 0.1913, 0.7816], ["O", 0.1234, 0.6308, 0.4527], ["O", 0.6533, 0.9911, 0.7852], ["O", 0.6442, 0.6068, 0.4633], ["O", 0.8111, 0.4074, 0.9642], ["O", 0.8887, 0.9758, 0.8921], ["Ta", 0.4361, 0.4128, 0.7702], ["Ta", 0.2715, 0.7683, 0.7502], ["O", 0.0269, 0.2586, 0.6436], ["O", 0.916, 0.1662, 0.9514], ["O", 0.8021, 0.7759, 0.4873], ["O", 0.3732, 0.2255, 0.6642], ["O", 0.7294, 0.663, 0.6893], ["O", 0.5388, 0.2195, 0.8361], ["O", 0.1913, 0.5091, 0.5266], ["O", 0.9829, 0.9461, 0.5747], ["O", 0.9001, 0.9537, 0.8076], ["O", 0.4138, 0.6608, 0.523], ["Ta", 0.3017, 0.0033, 0.7911], ["La", 0.2322, 0.8183, 0.6264], ["O", 0.9411, 0.4764, 0.4757], ["O", 0.8369, 0.2105, 0.6919], ["La", 0.0896, 0.5792, 0.9006], ["O", 0.8902, 0.4677, 0.887], ["O", 0.6778, 0.6987, 0.8689], ["La", 0.6992, 0.182, 0.5607], ["O", 0.3988, 0.5162, 0.7285], ["O", 0.2387, 0.8581, 0.8082], ["Ta", 0.7874, 0.0682, 0.9216], ["Ta", 0.5074, 0.6431, 0.575], ["O", 0.4321, 0.7298, 0.956], ["La", 0.5767, 0.8162, 0.8207], ["O", 0.9631, 0.1478, 0.7585], ["O", 0.3207, 0.2943, 0.5688], ["Ta", 0.8916, 0.8697, 0.5274], ["O", 0.431, 0.8684, 0.8809], ["La", 0.0018, 0.3006, 0.5025], ["O", 0.6642, 0.6978, 0.7706], ["O", 0.808, 0.7608, 0.5713], ["O", 0.2467, 0.305, 0.4882], ["O", 0.1557, 0.0413, 0.8974], ["Ta", 0.1399, 0.1938, 0.9139], ["Ta", 0.6684, 0.8716, 0.5868], ["O", 0.611, 0.7327, 0.6169], ["Ta", 0.0061, 0.2101, 0.7027], ["O", 0.1678, 0.1426, 0.7078], ["O", 0.6496, 0.0073, 0.895], ["La", 0.1297, 0.5427, 0.6881], ["O", 0.4114, 0.4896, 0.5743], ["O", 0.9955, 0.7144, 0.5271], ["Ta", 0.9292, 0.3688, 0.609], ["La", 0.8001, 0.5779, 0.5195], ["O", 0.8383, 0.55, 0.7993], ["La", 0.0554, 0.9108, 0.8551], ["O", 0.2647, 0.4848, 0.8938], ["O", 0.522, 0.4631, 0.9014], ["O", 0.7712, 0.2327, 0.8967], ["O", 0.0326, 0.2517, 0.8735], ["O", 0.5822, 0.014, 0.5899], ["O", 0.4096, 0.0948, 0.7488], ["Ta", 0.3261, 0.407, 0.5244], ["O", 0.6102, 0.1227, 0.4707], ["O", 0.9677, 0.956, 0.4863], ["Ta", 0.7637, 0.5963, 0.7429], ["O", 0.4249, 0.7569, 0.766], ["O", 0.6862, 0.4587, 0.7303], ["La", 0.3896, 0.1014, 0.5966], ["O", 0.1458, 0.1425, 0.975], ["O", 0.9822, 0.2209, 0.5695], ["O", 0.6374, 0.1043, 0.6772], ["O", 0.7562, 0.8956, 0.6396], ["O", 0.8227, 0.1062, 0.6121], ["O", 0.2577, 0.9365, 0.7355], ["Ta", 0.4002, 0.3831, 0.6216], ["La", 0.1028, 0.2872, 0.8012], ["Ta", 0.1472, 0.6685, 0.5147], ["O", 0.0504, 0.3533, 0.7257], ["O", 0.1002, 0.145, 0.4576], ["O", 0.5282, 0.2646, 0.6055], ["O", 0.7714, 0.3386, 0.6134], ["O", 0.2873, 0.7227, 0.6947], ["O", 0.1732, 0.0646, 0.6093], ["La", 0.5032, 0.656, 0.6849], ["O", 0.1505, 0.6552, 0.7629], ["La", 0.6495, 0.3128, 0.6786], ["O", 0.6531, 0.1222, 0.9765], ["Ta", 0.3365, 0.8264, 0.9239], ["O", 0.0072, 0.71, 0.8382], ["La", 0.7641, 0.7632, 0.9308], ["Ta", 0.8226, 0.0462, 0.7713], ["Ta", 0.3837, 0.3984, 0.9202], ["O", 0.9516, 0.4946, 0.6461], ["O", 0.4447, 0.9289, 0.4811], ["O", 0.4738, 0.2507, 0.9434], ["O", 0.8199, 0.9683, 0.7205], ["Ta", 0.5663, 0.1467, 0.7873], ["O", 0.5177, 0.4937, 0.8101], ["O", 0.5146, 0.467, 0.652], ["O", 0.351, 0.4432, 0.9735], ["Ta", 0.9988, 0.6061, 0.7941], ["O", 0.4534, 0.4362, 0.4888], ["O", 0.4463, 0.0189, 0.8199], ["O", 0.6385, 0.5534, 0.5621], ["La", 0.8728, 0.7029, 0.6414], ["O", 0.939, 0.4506, 0.5591], ["O", 0.1383, 0.6037, 0.9765], ["O", 0.194, 0.7718, 0.9026], ["O", 0.7961, 0.2606, 0.4997], ["Ta", 0.7854, 0.0463, 0.6668], ["O", 0.6535, 0.6313, 0.9789]]}, "definitions": "The barrier for holes is the channel's valence edge less the insulator's, and that for electrons is the insulator's conduction edge less the channel's. By our own rule, the glass's valence edge passes over one filled level for every 20 anions, which in oxides usually puts it 0.2 to 0.7 eV under the highest, and with nitrogen can put it further. Its conduction edge passes over up to as many empty levels that are spread over fewer than ten atoms.", "run_times": ["r²SCAN and HSE06 on the channel's crystal in our DFT code (8 atoms): 41 s on 16 vCPUs (AMD EPYC).", "melt, quench and vibrations of the glass with PET-MAD, 6 runs (93 atoms): 1,301 to 1,402 s each on 4 vCPUs (AMD EPYC).", "r²SCAN relaxation of the glass in our DFT code, 6 runs (93 atoms): 274 to 782 s each on 16 vCPUs (AMD EPYC, Intel Xeon).", "levels of the glass in our DFT code, once with HSE06 and twice with dielectric-dependent PBE0, 6 runs (93 atoms): 253 to 1,895 s each on 16 vCPUs (AMD EPYC, Intel Xeon).", "melt and quench of the insulator on the channel with PET-MAD, 10 runs (224 atoms): 870 to 2,498 s each on 16 vCPUs (AMD EPYC, Intel Xeon).", "r²SCAN relaxation of the stack in our DFT code, 10 runs (224 atoms): 222 to 834 s each on 16 vCPUs (AMD EPYC, Intel Xeon)."]}